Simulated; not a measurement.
{"material": "amorphous SiO₂/largely crystalline HfO₂ with an oxide layer of 50% Nb and 50% P", "family": "dipole layers between amorphous silica and largely crystalline hafnia", "design": {"dopant": "P", "codopant": "Nb", "share": 50}, "added_cations_1e14_per_cm2": {"Nb": 3.63, "P": 3.63}, "method": "Learned potentials made this structure. NEP89 quenched the two films, and PET-MAD relaxed them, and then, with every mass set to 25 u, melted the middle of the stack at 5000 K, held it at 3200 K for 4.5 ps, cooled it to 1400 K in 9 ps and then to 100 K, and relaxed it. r²SCAN at 500 eV (PAW, Γ point, dipole correction) then relaxed it for up to 12 steps, towards 0.12 eV/Å. Atoms tagged 0 stayed where the potentials put them, and those tagged 2 moved as one body. The undoped stacks' and crystalline oxides' values were calculated beforehand in the DFT code, with the same PAW files. A threshold shift is the vacuum step of a blank, which is the same stack with a layer of HfO₂, less this stack's. In trials with P alone, no chain of bonds joined the silica to the hafnia in 3 of 16 cells. The shift of such a cell is that of two separate faces with the oxide between them, and not of a bonded gate stack.", "check_against_measurements": "This method missed its check: for six elements, differences between mean shifts were 0.32 V off, where 0.25 was allowed and predicting no change gives 0.44. That supports a large change's direction, and not its size. The other quantities are unchecked. No measured shift was compared for Nb. No measured shift was compared for P.", "limits": "There is no silicon channel, gate metal or fixed charge, and the layer was put at the interface by hand. The potentials have no explicit long-range electrostatics. PET-MAD's energies favour large dipoles more than r²SCAN's do, so it probably exaggerates differences between layers. The slab's free faces can set its gap. The melt's height is fixed by an assumed volume for each oxide, which the added thickness mostly repeats.", "note": "This is one small glass. Its step scatters from glass to glass by 0.6 to 1.2 V, depending on the layer, so only the mean of many is a prediction. A state's shares are as the DFT code divides it among the atoms, and another division would give other shares.", "zero_of_the_shifts": "The blank only adds HfO₂ to HfO₂, which should shift nothing, yet its vacuum step lies 0.26 ± 0.05 V from that of the stack with no layer, for an unknown cause. So the zero of these shifts is unsure by about that much, and those from the blank were mostly more negative than the measured ones.", "threshold_shift_of_all_cells_V": {"mean": -0.368, "standard_error": 0.099, "cells": 125, "mean_from_the_stack_with_no_layer": -0.098}, "r2SCAN": {"vacuum_step_hafnia_less_silica_eV": -1.982, "slab_gap_eV": 3.824, "highest_filled_state_shares": {"O": 0.95, "Si": 0.02, "Hf": 0.03, "P": 0.0, "Nb": 0.01}, "lowest_empty_state_shares": {"O": 0.32, "Si": 0.02, "Hf": 0.03, "P": 0.01, "Nb": 0.63}, "threshold_shift_V": 0.157, "largest_force_left_eV_per_angstrom": 0.107, "dopants": {"Nb": {"effective_coordination_number": 4.52, "oxygen_bond_angstrom": 1.911, "share_of_its_oxygens_on_Si": 0.3, "share_of_its_oxygens_on_Hf": 0.45}, "P": {"effective_coordination_number": 3.96, "oxygen_bond_angstrom": 1.531, "share_of_its_oxygens_on_Si": 0.07, "share_of_its_oxygens_on_Hf": 0.6}}, "Si_O_Si_bridges": 45, "oxygens_on_one_Si": 7, "O_O_bonds": 0}, "structure_from_the_learned_potentials": {"cell_angstrom": [10.5, 10.5, 30.0], "elements": "O Si O O O O O O Si Si O O O Si O O O Si O O Si O O O Si Si O Si Si Si Si O O O O O O Si Si O Si O Si O O O O O Si Si O O O Si O O O Si O O Si O Si O O Si Si O O O O O Hf O O O Hf O O O O O O O O O Hf O Hf O O O O O O O Hf O O O O O Hf O Hf O O O Hf O Hf Hf Hf O O O Hf O Hf Hf O O O Hf Hf O Hf O Hf O O Hf O O O Hf O Hf Hf Hf O Hf O O O P O O O O O O Nb O O O P O Nb O O O O O Nb Nb O O O P O P", "tags": "1100001100011111010100011011000110001000100101011100010010010101011010002121112222112222121221221112211112122222121211112112212221221111121221111111111111111111111111111111", "positions_angstrom": [[1.148, 5.141, 11.328], [0.651, 1.402, 9.355], [7.84, 9.416, 5.691], [8.157, 5.403, 7.48], [1.144, 0.239, 5.938], [3.814, 4.537, 5.678], [6.999, 8.579, 10.165], [7.048, 0.831, 9.585], [5.002, 1.686, 6.214], [2.759, 5.348, 6.641], [5.724, 2.92, 5.468], [5.534, 1.3, 12.232], [4.929, 10.065, 10.251], [4.99, 10.298, 11.865], [8.548, 3.239, 15.289], [6.362, 6.545, 12.087], [7.448, 3.324, 8.989], [10.332, 4.287, 10.935], [1.737, 1.59, 8.06], [0.498, 9.924, 15.275], [8.158, 5.497, 5.853], [0.932, 2.723, 5.74], [3.029, 6.828, 6.06], [9.384, 4.991, 9.795], [10.171, 8.328, 11.808], [9.995, 9.21, 8.744], [9.809, 8.624, 10.23], [2.355, 0.915, 11.901], [6.322, 9.556, 6.257], [4.019, 7.942, 6.675], [8.679, 4.283, 8.531], [5.406, 5.545, 9.954], [1.328, 8.054, 11.554], [1.177, 5.092, 6.54], [6.14, 9.698, 7.875], [0.122, 8.522, 5.695], [1.536, 0.648, 10.52], [4.744, 5.787, 8.537], [5.435, 4.437, 5.922], [9.903, 0.354, 8.793], [5.178, 5.562, 11.551], [5.652, 0.36, 5.597], [0.051, 3.935, 6.318], [10.062, 9.67, 12.725], [9.838, 3.474, 7.712], [5.166, 2.712, 10.088], [8.956, 8.503, 7.731], [3.437, 10.247, 12.283], [0.188, 0.116, 13.843], [6.303, 2.197, 9.074], [4.578, 7.365, 8.112], [5.369, 8.294, 5.843], [9.338, 4.465, 5.364], [6.934, 8.054, 11.71], [8.583, 6.984, 5.453], [2.973, 9.179, 6.585], [0.143, 2.769, 10.246], [1.333, 9.26, 6.542], [5.412, 1.902, 7.759], [3.177, 2.334, 11.801], [9.041, 8.372, 6.109], [5.98, 9.147, 12.489], [1.845, 1.586, 6.44], [8.468, 7.775, 12.173], [5.596, 4.886, 7.484], [4.77, 2.618, 11.64], [6.318, 9.877, 9.44], [3.397, 1.702, 6.031], [2.975, 7.826, 13.858], [3.217, 5.222, 8.224], [0.969, 8.95, 8.098], [6.674, 5.241, 5.223], [6.366, 7.689, 24.35], [7.099, 2.59, 17.639], [10.322, 5.951, 24.724], [9.124, 5.959, 21.13], [8.1, 9.386, 19.268], [9.198, 2.454, 21.127], [2.264, 9.447, 24.771], [5.068, 9.438, 24.72], [2.582, 4.192, 22.947], [10.363, 4.202, 22.76], [4.348, 9.403, 21.084], [4.063, 3.59, 18.805], [2.264, 5.941, 24.765], [7.838, 0.692, 22.959], [6.364, 0.69, 24.347], [7.51, 9.443, 24.777], [10.408, 4.272, 20.611], [10.369, 0.694, 22.763], [2.55, 6.691, 16.433], [10.314, 2.454, 24.714], [2.588, 0.692, 22.956], [3.558, 7.338, 18.941], [5.119, 7.684, 22.762], [7.841, 7.697, 22.966], [0.056, 7.935, 20.738], [2.429, 3.874, 16.959], [3.894, 2.347, 21.162], [5.112, 4.188, 22.754], [2.258, 2.446, 24.766], [9.534, 0.701, 19.153], [7.947, 2.251, 19.407], [6.053, 1.906, 14.994], [5.063, 0.776, 20.621], [10.371, 7.708, 22.771], [1.111, 2.704, 20.347], [7.835, 4.198, 22.954], [3.702, 5.941, 23.237], [7.505, 2.443, 24.765], [8.953, 5.947, 23.25], [1.114, 4.195, 24.344], [10.462, 10.211, 17.174], [5.117, 0.685, 22.759], [0.964, 8.5, 18.082], [5.067, 5.934, 24.716], [4.873, 7.516, 20.435], [1.786, 0.619, 17.888], [1.191, 4.973, 15.752], [3.695, 8.024, 15.584], [5.063, 2.442, 24.713], [6.652, 7.996, 19.55], [8.67, 9.49, 17.39], [1.12, 7.697, 24.354], [1.115, 0.696, 24.348], [0.54, 5.664, 17.544], [3.704, 9.442, 23.242], [7.51, 5.94, 24.775], [8.948, 2.447, 23.24], [9.065, 9.392, 21.126], [10.32, 9.455, 24.734], [3.699, 2.442, 23.236], [6.354, 2.711, 20.503], [9.241, 7.63, 19.22], [6.866, 0.421, 19.73], [7.935, 6.09, 19.242], [9.824, 1.588, 16.655], [6.36, 4.191, 24.342], [0.307, 0.913, 20.704], [8.957, 9.447, 23.254], [2.589, 7.694, 22.959], [4.879, 4.119, 20.626], [1.153, 9.586, 20.665], [3.89, 5.86, 21.166], [3.798, 1.819, 16.93], [3.266, 0.471, 17.607], [1.086, 6.193, 20.076], [3.556, 9.848, 16.594], [5.513, 7.201, 15.79], [5.207, 4.084, 12.235], [4.873, 4.008, 16.495], [3.75, 6.253, 11.754], [8.942, 6.006, 13.531], [8.884, 4.209, 19.218], [0.534, 3.134, 15.138], [9.578, 1.306, 14.172], [3.787, 3.37, 17.333], [6.742, 5.083, 15.011], [6.654, 3.201, 15.913], [6.197, 5.576, 20.064], [4.094, 0.364, 18.867], [9.325, 4.542, 12.298], [1.408, 0.947, 13.2], [7.798, 7.212, 14.785], [2.051, 6.56, 12.486], [1.767, 6.889, 18.301], [9.841, 5.536, 14.985], [1.937, 5.434, 13.999], [10.431, 7.015, 13.008], [9.761, 2.333, 15.328], [7.39, 6.223, 17.185], [6.867, 6.448, 15.748]]}, "structure_after_r2SCAN": {"cell_angstrom": [10.5, 10.5, 30.0], "elements": "O Si O O O O O O Si Si O O O Si O O O Si O O Si O O O Si Si O Si Si Si Si O O O O O O Si Si O Si O Si O O O O O Si Si O O O Si O O O Si O O Si O Si O O Si Si O O O O O Hf O O O Hf O O O O O O O O O Hf O Hf O O O O O O O Hf O O O O O Hf O Hf O O O Hf O Hf Hf Hf O O O Hf O Hf Hf O O O Hf Hf O Hf O Hf O O Hf O O O Hf O Hf Hf Hf O Hf O O O P O O O O O O Nb O O O P O Nb O O O O O Nb Nb O O O P O P", "tags": "1100001100011111010100011011000110001000100101011100010010010101011010002121112222112222121221221112211112122222121211112112212221221111121221111111111111111111111111111111", "positions_angstrom": [[1.128, 4.996, 11.259], [0.65, 1.379, 9.343], [7.84, 9.416, 5.691], [8.157, 5.403, 7.48], [1.144, 0.239, 5.938], [3.814, 4.537, 5.678], [6.947, 8.552, 10.155], [7.017, 0.814, 9.604], [5.002, 1.686, 6.214], [2.759, 5.348, 6.641], [5.724, 2.92, 5.468], [5.513, 1.2, 12.182], [4.868, 10.015, 10.224], [4.906, 10.221, 11.843], [8.046, 2.995, 15.006], [6.416, 6.442, 12.046], [7.448, 3.324, 8.989], [10.281, 4.204, 10.887], [1.737, 1.59, 8.06], [0.178, 9.81, 15.151], [8.158, 5.497, 5.853], [0.932, 2.723, 5.74], [3.029, 6.828, 6.06], [9.385, 5.001, 9.774], [10.187, 8.223, 11.715], [9.995, 9.21, 8.744], [9.762, 8.527, 10.17], [2.303, 0.899, 11.936], [6.322, 9.556, 6.257], [4.019, 7.942, 6.675], [8.679, 4.283, 8.531], [5.365, 5.52, 9.964], [1.32, 7.875, 11.426], [1.177, 5.092, 6.54], [6.14, 9.698, 7.875], [0.122, 8.522, 5.695], [1.522, 0.648, 10.53], [4.744, 5.787, 8.537], [5.435, 4.437, 5.922], [9.903, 0.354, 8.793], [5.183, 5.465, 11.564], [5.652, 0.36, 5.597], [0.051, 3.935, 6.318], [10.136, 9.608, 12.532], [9.838, 3.474, 7.712], [5.138, 2.673, 10.077], [8.956, 8.503, 7.731], [3.36, 10.201, 12.285], [0.053, 0.063, 13.724], [6.3, 2.189, 9.074], [4.578, 7.365, 8.112], [5.369, 8.294, 5.843], [9.338, 4.465, 5.364], [6.868, 8.011, 11.686], [8.583, 6.984, 5.453], [2.973, 9.179, 6.585], [0.067, 2.709, 10.206], [1.333, 9.26, 6.542], [5.412, 1.902, 7.759], [3.17, 2.291, 11.845], [9.041, 8.372, 6.109], [5.857, 9.036, 12.464], [1.845, 1.586, 6.44], [8.396, 7.808, 12.185], [5.596, 4.886, 7.484], [4.764, 2.539, 11.63], [6.278, 9.866, 9.439], [3.397, 1.702, 6.031], [2.676, 7.7, 13.832], [3.217, 5.222, 8.224], [0.969, 8.95, 8.098], [6.674, 5.241, 5.223], [5.773, 7.323, 24.143], [6.586, 2.349, 17.442], [9.729, 5.584, 24.516], [8.542, 5.604, 20.93], [7.527, 9.024, 19.004], [8.621, 2.075, 20.924], [1.671, 9.08, 24.563], [4.476, 9.072, 24.512], [1.99, 3.825, 22.739], [9.77, 3.836, 22.553], [3.812, 9.048, 20.873], [3.596, 3.222, 18.608], [1.672, 5.574, 24.557], [7.245, 0.326, 22.752], [5.771, 0.323, 24.139], [6.917, 9.076, 24.569], [9.862, 3.936, 20.408], [9.776, 0.327, 22.556], [2.092, 6.424, 16.312], [9.721, 2.087, 24.507], [1.995, 0.325, 22.748], [3.023, 7.035, 18.747], [4.526, 7.317, 22.554], [7.248, 7.33, 22.758], [-0.544, 7.594, 20.543], [1.905, 3.621, 16.861], [3.343, 1.992, 20.967], [4.519, 3.822, 22.546], [1.665, 2.079, 24.558], [8.992, 0.358, 18.915], [7.389, 1.902, 19.201], [5.552, 1.6, 14.867], [4.535, 0.432, 20.43], [9.778, 7.341, 22.563], [0.536, 2.352, 20.181], [7.242, 3.831, 22.746], [3.11, 5.574, 23.03], [6.912, 2.076, 24.558], [8.36, 5.58, 23.042], [0.522, 3.828, 24.136], [9.92, 9.973, 16.988], [4.525, 0.319, 22.551], [0.395, 8.228, 17.911], [4.474, 5.568, 24.508], [4.33, 7.156, 20.227], [1.224, 0.35, 17.782], [0.793, 4.764, 15.567], [3.312, 7.761, 15.582], [4.47, 2.075, 24.505], [6.087, 7.637, 19.287], [8.152, 9.169, 17.144], [0.528, 7.33, 24.146], [0.522, 0.329, 24.141], [0.019, 5.413, 17.335], [3.111, 9.076, 23.035], [6.917, 5.573, 24.567], [8.355, 2.08, 23.033], [8.465, 9.049, 20.904], [9.727, 9.088, 24.527], [3.106, 2.076, 23.028], [5.812, 2.354, 20.318], [8.676, 7.282, 19.009], [6.316, 0.078, 19.478], [7.387, 5.727, 19.047], [9.256, 1.334, 16.414], [5.768, 3.824, 24.134], [-0.278, 0.56, 20.503], [8.364, 9.08, 23.047], [1.996, 7.328, 22.751], [4.332, 3.767, 20.431], [0.564, 9.232, 20.5], [3.32, 5.498, 20.955], [3.202, 1.522, 16.72], [2.695, 0.209, 17.459], [0.509, 5.864, 19.898], [3.011, 9.569, 16.488], [5.157, 7.011, 15.705], [5.266, 3.983, 12.223], [4.334, 3.682, 16.286], [3.765, 6.126, 11.872], [8.736, 5.955, 13.297], [8.365, 3.858, 19.024], [0.054, 2.958, 15.029], [9.302, 1.143, 13.908], [3.26, 3.061, 17.143], [6.129, 4.822, 14.851], [6.157, 2.944, 15.712], [5.64, 5.235, 19.873], [3.547, 0.125, 18.7], [9.226, 4.437, 12.201], [1.322, 0.939, 13.224], [7.408, 6.877, 14.626], [1.973, 6.39, 12.42], [1.204, 6.615, 18.127], [9.515, 5.44, 14.802], [1.71, 5.238, 13.899], [10.333, 6.885, 12.837], [9.288, 2.132, 15.114], [6.97, 5.836, 16.989], [6.44, 6.146, 15.569]]}, "run_times": ["melt and quench of 2 cells with the learned potential PET-MAD, 64 runs (172 atoms): 2,159 to 6,848 s each on 4 vCPUs (AMD EPYC, Intel Xeon).", "r²SCAN relaxation, 127 runs (172 atoms): 137 to 785 s each on 16 vCPUs (AMD EPYC, Intel Xeon).", "HSE06 single point, 4 runs (172 atoms): 536 to 922 s each on 16 vCPUs (AMD EPYC, Intel Xeon)."]}